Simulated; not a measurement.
{"formula": "Pd6CuSb", "space_group": "P4/mmm", "property": "Bader charges", "method": {"name": "r²SCAN, with Bader's analysis of the density", "program": "our DFT code", "known_error": "In our tests on over 100 crystals, our DFT code's and VASP's mean charges of an element differed by 0.01 e in the median, and by about 0.3 e at most, in perchlorates, where our DFT code's match a calculation with all the electrons."}, "notes": ["Sites are numbered by element in the order of the structure's list, and are given only where an element's atoms differ by 0.05 e or more.", "A Bader charge is not an oxidation state: in a salt it's usually smaller, and in an alloy it also counts how the atoms share the space.", "Our own script averages the atoms' charges, and gives any maximum of the density on a bond between two like atoms of a non-metal or metalloid to those atoms.", "Electrons between the atoms, as in an electride, count as an atom's unless the density has a maximum there.", "The values leave out spin–orbit coupling."], "values": {"mean_charges_e": {"Pd": -0.16, "Cu": 0.29, "Sb": 0.7}, "charges_of_unlike_sites_e": {"Pd1": -0.12, "Pd2": -0.2, "Pd3": -0.17}, "mean_basin_volumes_Å3": {"Pd": 15.5, "Cu": 11.6, "Sb": 16.6}}, "structure": {"cell": {"a": 4.022, "c": 7.507}, "sites": [["Pd", "1a", 0, 0, 0], ["Pd", "1b", 0, 0, 0.5], ["Pd", "4i", 0, 0.5, 0.2416], ["Cu", "1c", 0.5, 0.5, 0], ["Sb", "1d", 0.5, 0.5, 0.5]], "relaxed_in": "r²SCAN", "starting_structure": "a calculated one from the Alexandria database"}, "ground_state": {"method": "r²SCAN", "program": "our DFT code", "energy_above_hull_meV_per_atom": 50, "magnetic_order": "none"}, "notes_on_the_results": {"notes": ["The remaining notes are on the crystal's structure and ground state.", "Another structure of this formula, one from Alexandria in space group C2/m, lies 32 meV per atom below the crystal."]}, "run_times": {"this_property": ["Our DFT code, r²SCAN single point with Bader charges (8 atoms, 720 k-points): 38 s on 4 vCPUs (Intel Xeon)."]}}